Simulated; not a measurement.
{"material": "Ni(111) on TaN-ended TaN(10−11) (tungsten carbide structure)", "family": "metal films on conducting carbides and nitrides", "design": {"metal": "Ni(111)", "substrate": "theta-TaN(10-11):TaN"}, "interface": "Ni(111) on TaN-ended TaN(10−11) (tungsten carbide structure)", "metal_structure": "fcc", "model": "A clean film on a clean face, at 0 K. It is strained to a common cell with at least six of its atoms to a layer, and never to a smaller one or a multiple of that, even where the two lattices match, so it usually meets the face at many different sites. The work of adhesion is the work to part them, or twice the metal's surface energy if that is less. The contact angle follows from it by the Young–Dupré equation.", "method": "r²SCAN+rVV10 with PAW at 450 eV, in the DFT code. The learned potential PET-MAD searched for the face's reconstruction and the film's placing, and DFT relaxed the lowest that it found, with the ceramic's lower half held and the film's outer layers rigid. There is no dipole correction. Each material's crystal and surface energy, and an insulator's band edges, were calculated once beforehand, and aren't among this design's timed runs.", "check_against_measurements": {"summary": "The work of adhesion was compared with published wetting, mostly read at second hand (Samsonov 1980, Xiao 1996, Nicholas 1998, Frage 2002, and others). Nearly all is of liquid drops, whose works were divided by 0.78, the median ratio of the liquids' measured tensions to the calculated surface energies. Only six pairs on these crystals were scored, too few for a verdict. Changes between Ag, Cu, Co and Ni on TiN were 0.89 J/m² off, against 1.68 for predicting none. The one change of substrate was 2.7 J/m² off, against a single doubtful angle for Co on ZrN, so the least change is supported only for a change of metal. On TiN and TiC, Ag, Cu, Co and Sn came out 0.5 to 1.2 J/m² too high. Pairs that reacted in the laboratory or were disputed were left out, though some are allowed here, such as Co on TiC. The angle was not scored, and the height is unchecked. Those six are all on the rock salt structure. Two that were found later, Cu on Mo₂C and Ag on Ti₂SnC, were missed by 0.1 and 0.2 J/m². The second was calculated to wet fully, so its value is just twice silver's surface energy. The other structures are unchecked, as are films of Sb, Bi and compounds.", "properties": {"work of adhesion": {"bar": "missed, with an error in a change of 1.30 J/m² where at most 0.45 was allowed, on 4 independent changes where 8 were needed", "least_change_taken_as_resolved": "1.5 J/m²"}}}, "warnings": ["This face's ending names its highest atoms, or an ionic crystal's highest cation, which needn't make up its whole outer plane.", "The pair was screened for reactions by a potential with no spin, which can miss this metal's."], "caution": "Some of these results are doubtful; see the notes after them.", "work_of_adhesion_J_per_m2": 3.77, "work_to_part_J_per_m2": 3.77, "work_to_part_before_sides_relax_J_per_m2": 4.24, "work_to_part_by_PET_MAD_J_per_m2": 3.53, "given_back_as_sides_relax_J_per_m2": {"film": 0.36, "ceramic": 0.12}, "contact_angle_degrees": 58, "metal_surface_energy_J_per_m2": 2.47, "ceramic_surface_energy_mean_of_both_faces_J_per_m2": 3.71, "first_layer_above_highest_ceramic_atom_angstrom": 1.92, "first_layer_to_nearest_ceramic_atom": {"Ni–N": {"least_angstrom": 1.94, "mean_angstrom": 2.39, "film_atoms": 15, "film_atoms_near_the_least": 9, "near_means_within_angstrom": 0.35}, "Ni–Ta": {"least_angstrom": 2.41, "mean_angstrom": 2.58, "film_atoms": 15, "film_atoms_near_the_least": 15, "near_means_within_angstrom": 0.35}}, "in_the_top_angstrom_of_a_cell_of_the_bare_face": "1 N and 1 Ta", "area_angstrom2": 78.7, "film_principal_strains": [0.044, -0.0338], "angle_as_laid_between_film_shortest_in_plane_bond_and_face_shortest_repeat_degrees": 32.0, "k_mesh": [4, 3, 1], "crystals": ["TaN is indexed in P-6m2, with a = 2.930 Å, c = 2.880 Å, as DFT relaxed it. It started from the Crystallography Open Database's entry 1538016, which PET-MAD relaxed first."], "structure_relaxed_by_PET_MAD": {"cell_angstrom": [[7.172, 2.737, 0.0], [-0.07, 10.949, 0.0], [0.0, 0.0, 26.788]], "elements": ["N", "N", "N", "N", "N", "N", "N", "Ta", "Ta", "Ta", "Ta", "Ta", "Ta", "Ta", "N", "N", "N", "N", "N", "N", "N", "Ta", "Ta", "Ta", "Ta", "Ta", "Ta", "Ta", "N", "N", "N", "N", "N", "N", "N", "Ta", "Ta", "Ta", "Ta", "Ta", "Ta", "Ta", "N", "N", "N", "N", "N", "N", "N", "Ta", "Ta", "Ta", "Ta", "Ta", "Ta", "Ta", "N", "N", "N", "N", "N", "N", "N", "Ta", "Ta", "Ta", "Ta", "Ta", "Ta", "Ta", "Ni", "Ni", "Ni", "Ni", "Ni", "Ni", "Ni", "Ni", "Ni", "Ni", "Ni", "Ni", "Ni", "Ni", "Ni", "Ni", "Ni", "Ni", "Ni", "Ni", "Ni", "Ni", "Ni", "Ni", "Ni", "Ni", "Ni", "Ni", "Ni", "Ni", "Ni", "Ni", "Ni", "Ni", "Ni", "Ni", "Ni", "Ni", "Ni", "Ni", "Ni", "Ni", "Ni", "Ni", "Ni", "Ni", "Ni", "Ni", "Ni", "Ni", "Ni", "Ni", "Ni", "Ni", "Ni", "Ni", "Ni", "Ni", "Ni", "Ni"], "positions_angstrom": [[1.93, 8.582, 13.29], [6.039, 8.577, 13.29], [2.995, 5.892, 13.313], [7.151, 5.885, 13.267], [4.091, 3.133, 13.269], [1.035, 0.385, 13.266], [5.042, 11.298, 13.312], [4.095, 9.398, 13.168], [1.025, 6.672, 13.17], [5.167, 6.661, 13.117], [2.109, 3.934, 13.142], [6.218, 3.945, 13.196], [3.144, 1.214, 13.145], [0.004, 9.429, 13.119], [3.078, 10.579, 11.513], [-0.003, 7.838, 11.504], [4.104, 7.841, 11.503], [1.056, 5.113, 11.513], [5.176, 5.116, 11.508], [2.12, 2.379, 11.502], [6.223, 2.374, 11.508], [2.071, 8.631, 11.191], [6.179, 8.633, 11.191], [3.122, 5.902, 11.19], [0.074, 3.165, 11.183], [4.19, 3.169, 11.189], [1.119, 0.429, 11.182], [5.143, 11.369, 11.191], [1.075, 9.816, 9.592], [5.181, 9.816, 9.594], [2.116, 7.081, 9.593], [6.226, 7.082, 9.592], [3.163, 4.343, 9.592], [0.098, 1.605, 9.587], [4.208, 1.606, 9.592], [3.134, 10.604, 9.279], [0.07, 7.867, 9.279], [4.179, 7.867, 9.279], [1.115, 5.13, 9.279], [5.224, 5.13, 9.279], [2.16, 2.392, 9.279], [6.268, 2.392, 9.279], [3.185, 9.055, 7.664], [0.121, 6.318, 7.664], [4.23, 6.318, 7.664], [1.166, 3.58, 7.664], [5.274, 3.58, 7.664], [2.14, 11.792, 7.664], [6.248, 11.792, 7.664], [1.12, 9.835, 7.373], [5.229, 9.835, 7.373], [2.165, 7.097, 7.373], [6.273, 7.097, 7.373], [3.21, 4.36, 7.373], [0.146, 1.623, 7.373], [4.184, 12.572, 7.373], [1.206, 8.299, 5.837], [5.314, 8.299, 5.837], [2.251, 5.562, 5.837], [6.359, 5.562, 5.837], [3.295, 2.825, 5.837], [0.161, 11.036, 5.837], [4.27, 11.036, 5.837], [3.205, 9.062, 5.5], [0.141, 6.325, 5.5], [4.25, 6.325, 5.5], [1.186, 3.588, 5.5], [5.294, 3.588, 5.5], [2.16, 11.799, 5.5], [6.268, 11.799, 5.5], [10.446, 9.854, 14.911], [5.614, 8.175, 15.214], [10.76, 12.292, 15.493], [7.893, 8.991, 15.507], [6.06, 10.562, 14.895], [4.12, 11.875, 15.39], [8.532, 11.342, 15.208], [6.466, 12.895, 15.377], [4.47, 14.253, 15.149], [8.818, 13.764, 15.072], [6.953, 15.205, 15.499], [5.106, 5.648, 15.38], [9.334, 16.111, 15.336], [7.468, 6.571, 15.07], [9.838, 7.579, 15.4], [10.883, 8.525, 17.336], [6.122, 6.687, 17.26], [4.173, 8.107, 17.247], [8.45, 7.578, 17.32], [6.5, 9.058, 17.345], [4.667, 10.521, 17.331], [9.004, 9.979, 17.292], [7.032, 11.382, 17.203], [5.081, 12.892, 17.335], [9.351, 12.337, 17.327], [7.496, 13.795, 17.336], [5.514, 15.23, 17.333], [9.858, 14.676, 17.276], [7.972, 16.196, 17.354], [10.344, 17.088, 17.298], [4.216, 4.406, 19.287], [6.607, 5.319, 19.287], [4.68, 6.779, 19.287], [8.998, 6.231, 19.287], [7.071, 7.691, 19.287], [5.145, 9.151, 19.287], [9.462, 8.604, 19.287], [7.535, 10.064, 19.287], [5.609, 11.523, 19.287], [9.926, 10.976, 19.287], [7.999, 12.436, 19.287], [6.073, 13.896, 19.287], [10.39, 13.348, 19.287], [8.463, 14.808, 19.287], [10.854, 15.72, 19.287], [10.414, 9.698, 21.288], [5.632, 7.874, 21.288], [10.878, 12.071, 21.288], [8.023, 8.786, 21.288], [6.096, 10.246, 21.288], [4.17, 11.706, 21.288], [8.487, 11.158, 21.288], [6.56, 12.618, 21.288], [4.634, 14.078, 21.288], [8.951, 13.531, 21.288], [7.024, 14.99, 21.288], [5.168, 5.501, 21.288], [9.415, 15.903, 21.288], [7.559, 6.414, 21.288], [9.949, 7.326, 21.288]]}, "structure_relaxed_by_DFT": {"cell_angstrom": [[7.172, 2.737, 0.0], [-0.07, 10.949, 0.0], [0.0, 0.0, 26.788]], "elements": ["N", "N", "N", "N", "N", "N", "N", "Ta", "Ta", "Ta", "Ta", "Ta", "Ta", "Ta", "N", "N", "N", "N", "N", "N", "N", "Ta", "Ta", "Ta", "Ta", "Ta", "Ta", "Ta", "N", "N", "N", "N", "N", "N", "N", "Ta", "Ta", "Ta", "Ta", "Ta", "Ta", "Ta", "N", "N", "N", "N", "N", "N", "N", "Ta", "Ta", "Ta", "Ta", "Ta", "Ta", "Ta", "N", "N", "N", "N", "N", "N", "N", "Ta", "Ta", "Ta", "Ta", "Ta", "Ta", "Ta", "Ni", "Ni", "Ni", "Ni", "Ni", "Ni", "Ni", "Ni", "Ni", "Ni", "Ni", "Ni", "Ni", "Ni", "Ni", "Ni", "Ni", "Ni", "Ni", "Ni", "Ni", "Ni", "Ni", "Ni", "Ni", "Ni", "Ni", "Ni", "Ni", "Ni", "Ni", "Ni", "Ni", "Ni", "Ni", "Ni", "Ni", "Ni", "Ni", "Ni", "Ni", "Ni", "Ni", "Ni", "Ni", "Ni", "Ni", "Ni", "Ni", "Ni", "Ni", "Ni", "Ni", "Ni", "Ni", "Ni", "Ni", "Ni", "Ni", "Ni"], "positions_angstrom": [[1.915, 8.569, 13.278], [6.024, 8.566, 13.286], [2.97, 5.875, 13.338], [7.128, 5.873, 13.263], [4.066, 3.119, 13.252], [1.014, 0.366, 13.263], [5.014, 11.28, 13.34], [4.108, 9.392, 13.132], [1.037, 6.679, 13.132], [5.18, 6.658, 13.096], [2.115, 3.927, 13.115], [6.233, 3.944, 13.145], [3.146, 1.212, 13.108], [0.013, 9.431, 13.094], [3.083, 10.575, 11.508], [-0.003, 7.838, 11.502], [4.107, 7.837, 11.502], [1.058, 5.114, 11.509], [5.178, 5.113, 11.503], [2.122, 2.376, 11.494], [6.225, 2.371, 11.503], [2.068, 8.627, 11.181], [6.175, 8.628, 11.185], [3.118, 5.896, 11.195], [0.071, 3.164, 11.174], [4.186, 3.164, 11.176], [1.116, 0.422, 11.172], [5.139, 11.364, 11.194], [1.076, 9.816, 9.584], [5.181, 9.818, 9.589], [2.119, 7.078, 9.589], [6.228, 7.082, 9.586], [3.166, 4.345, 9.588], [0.102, 1.606, 9.582], [4.212, 1.606, 9.588], [3.134, 10.604, 9.279], [0.07, 7.867, 9.279], [4.179, 7.867, 9.279], [1.115, 5.13, 9.279], [5.224, 5.13, 9.279], [2.16, 2.392, 9.279], [6.268, 2.392, 9.279], [3.185, 9.055, 7.664], [0.121, 6.318, 7.664], [4.23, 6.318, 7.664], [1.166, 3.58, 7.664], [5.274, 3.58, 7.664], [2.14, 11.792, 7.664], [6.248, 11.792, 7.664], [1.12, 9.835, 7.373], [5.229, 9.835, 7.373], [2.165, 7.097, 7.373], [6.273, 7.097, 7.373], [3.21, 4.36, 7.373], [0.146, 1.623, 7.373], [4.184, 12.572, 7.373], [1.206, 8.299, 5.837], [5.314, 8.299, 5.837], [2.251, 5.562, 5.837], [6.359, 5.562, 5.837], [3.295, 2.825, 5.837], [0.161, 11.036, 5.837], [4.27, 11.036, 5.837], [3.205, 9.062, 5.5], [0.141, 6.325, 5.5], [4.25, 6.325, 5.5], [1.186, 3.588, 5.5], [5.294, 3.588, 5.5], [2.16, 11.799, 5.5], [6.268, 11.799, 5.5], [10.484, 9.864, 14.985], [5.615, 8.141, 15.212], [10.753, 12.286, 15.477], [7.902, 8.942, 15.48], [6.121, 10.53, 14.945], [4.161, 11.842, 15.326], [8.532, 11.323, 15.202], [6.477, 12.888, 15.379], [4.484, 14.236, 15.126], [8.835, 13.754, 15.076], [6.971, 15.188, 15.468], [5.118, 5.604, 15.369], [9.352, 16.092, 15.338], [7.489, 6.551, 15.081], [9.867, 7.577, 15.362], [10.895, 8.518, 17.329], [6.108, 6.681, 17.261], [4.153, 8.11, 17.242], [8.456, 7.56, 17.307], [6.512, 9.056, 17.336], [4.667, 10.505, 17.321], [8.988, 9.957, 17.285], [7.025, 11.396, 17.21], [5.064, 12.877, 17.318], [9.348, 12.329, 17.324], [7.499, 13.799, 17.331], [5.533, 15.217, 17.32], [9.888, 14.674, 17.252], [7.976, 16.181, 17.345], [10.341, 17.1, 17.289], [4.208, 4.424, 19.285], [6.598, 5.336, 19.285], [4.672, 6.796, 19.285], [8.989, 6.248, 19.285], [7.062, 7.708, 19.285], [5.136, 9.168, 19.285], [9.453, 8.621, 19.285], [7.526, 10.081, 19.285], [5.6, 11.54, 19.285], [9.917, 10.993, 19.285], [7.991, 12.453, 19.285], [6.064, 13.913, 19.285], [10.381, 13.365, 19.285], [8.455, 14.825, 19.285], [10.845, 15.738, 19.285], [10.405, 9.716, 21.286], [5.624, 7.891, 21.286], [10.869, 12.088, 21.286], [8.014, 8.803, 21.286], [6.088, 10.263, 21.286], [4.161, 11.723, 21.286], [8.478, 11.176, 21.286], [6.552, 12.635, 21.286], [4.625, 14.095, 21.286], [8.942, 13.548, 21.286], [7.016, 15.008, 21.286], [5.159, 5.518, 21.286], [9.406, 15.92, 21.286], [7.55, 6.431, 21.286], [9.941, 7.343, 21.286]]}, "notes_on_the_results": {"warnings": ["Some of the ceramic's atoms have moments in the joined cell, so its bare slab was relaxed with spin too, from those moments. That lowered it by 0.20 J/m², with moments that ended at up to 0.20 μB. The work to part allows for this, though only roughly, since the two cells' moments needn't be arranged alike. The ceramic's surface energy doesn't."]}, "run_times": ["search of a film's placings with PET-MAD (130 atoms): 107 s on 16 vCPUs (AMD EPYC).", "r²SCAN+rVV10 relaxation of a slab (130 atoms): 425 s on 60 vCPUs (Intel Xeon).", "r²SCAN+rVV10 relaxation of a slab, 5 runs (60 to 70 atoms): 34 to 3,044 s each on 16 vCPUs (Intel Xeon)."]}